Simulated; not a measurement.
{"formula": "Y3AuO6", "space_group": "P-1", "property": "large polarons", "method": {"name": "r²SCAN, by Fröhlich's model and Feynman's solution of it, from the band masses, the Born charges and the vibrations at Γ", "program": "dft", "known_error": "In our tests on six simple semiconductors and halides, the electrons' coupling lay within 20% of the value that follows from measurements in five (listed by Devreese, arXiv:cond-mat/0004497) and was half of it in CuCl (whose measured phonon we took from memory), and holes, edges of d or f bands and compounds of Pb, Bi or Po weren't tested."}, "notes": ["Spin–orbit coupling is left out. Where an edge is made of the levels of Au, other than s levels, it can change that carrier's mass severalfold, and the other values change with the mass.", "Masses are in electron masses, at the polar phonons' energy from each band edge, and α is the Fröhlich coupling. The model leaves out short-range forces, which can trap a carrier whatever its α.", "Here k is in the reciprocal vectors of the cell that is given.", "The remaining notes are on the crystal's structure and ground state.", "In our tests on compounds of Rh, Ir, Pd, Pt or Au with oxygen or a halogen, the gap in r²SCAN was typically 30 to 50% narrower than HSE06's, which may itself be too wide."], "caution": "Some of these results are doubtful; see the notes after them.", "structure": {"cell": {"a": 3.579, "b": 5.53, "c": 7.017, "alpha": 90.02, "beta": 102.73, "gamma": 91.22}, "sites": [["Y", "1a", 0, 0, 0], ["Y", "2i", 0.3888, 0.4694, 0.7357], ["Au", "1b", 0, 0, 0.5], ["O", "2i", 0.1274, 0.7985, 0.2879], ["O", "2i", 0.1641, 0.3135, 0.3931], ["O", "2i", 0.478, 0.7439, 0.9716]], "relaxed_in": "r²SCAN", "starting_structure": "a guess, made by putting other elements into another crystal's structure, and relaxing or resizing it with learned potentials"}, "values": {"electron_frohlich_coupling": 3.77, "electron_polaron_binding_meV": 233, "electron_polaron_mass_m_e": 6.4, "hole_frohlich_coupling": null, "hole_polaron_binding_meV": null, "hole_polaron_mass_m_e": null, "mean_longitudinal_polar_phonon_meV": 59}, "ground_state": {"method": "r²SCAN", "program": "dft", "energy_above_hull_meV_per_atom": 0, "magnetic_order": "none"}, "notes_on_the_results": {"notes": ["ε∞ is 4.62 and ε₀ is 14.6, and 1/ε∞ − 1/ε₀, as a mean over directions, is 0.149. The longitudinal polar modes that screen most lie between 23 and 84 meV. One mean stands for them only roughly.", "Electrons, at the zone-boundary point k = (0, 0.5, 0): the conductivity mass is 2.0, and α uses ⟨√m⟩² = 2.5. Summed over the polar modes, α is 3.77, and with a mean phonon of 59 meV the length √(ħ/2mω) is 5.1 Å. The polaron is bound by 233 meV, and its mass is 6.4. With the band's anisotropy, the coupling is taken to add to the polaron's mass as α = 4.55 would in a round band. By direction and band, the masses run from about 0.98 to 8.1 or more, so one mass stands for them only roughly. So heavy a carrier, with so short a length, may really be a small polaron, which this model doesn't describe.", "Holes, at the zone-boundary point k = (−0.5, 0.5, 0.5): the conductivity mass is 1.9, and α uses ⟨√m⟩² = 2.0. Summed over the polar modes, α is 3.32, and with a mean phonon of 59 meV the length √(ħ/2mω) is 5.7 Å. The polaron is bound by 205 meV, and its mass is 4.1. So heavy a carrier, with so short a length, may really be a small polaron, which this model doesn't describe. None of these numbers for the holes counts as a value, since in r²SCAN another valley at the zone-boundary point k = (0, 0.5, −0.5), or a flat stretch of the band, lies within 0.05 eV of their edge, and the model leaves that out."]}, "run_times": {"this_property": ["r²SCAN DFPT Γ-point phonons, permittivity and Born charges with their ground state (10 atoms, 108 k-points, further k-points of its own for the field's response): 32 s on 16 vCPUs (AMD EPYC).", "r²SCAN single point with band energies, 2 runs (10 atoms, 72 k-points, bands at 189 k-points): 9 to 11 s each on 16 vCPUs (AMD EPYC).", "r²SCAN single point with band energies, 3 runs (10 atoms, 72 k-points): from 9 s (bands at 7 k-points) to 10 s (bands at 15 k-points) on 4 vCPUs (AMD EPYC), summing to 28 s.", "Together these used 16 vCPU-minutes."]}}